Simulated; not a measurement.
{"formula": "Ca4GeP4", "space_group": "P4_2/nmc", "property": "point defect", "of": {"defect": "Al on Ge's site"}, "method": {"name": "HSE06 supercell at one k-point, with the atoms held where r²SCAN left them after a search in PBEsol, and corrected for its size", "program": "VASP 6.6.1, with our DFT code for the band gap and the permittivities, our DFT code for the step to the valence-band top, and pydefect 0.10.1 for the correction", "known_error": "Only two deep acceptors' levels were checked, which were 0.06 and 0.13 eV deeper than measured. Any check of this hybrid's levels against measurement, here or in the notes, used r²SCAN's step from the supercell's highest filled level to the valence-band top. None was repeated with the hybrid's own step, which is used here. That step is calculated in our DFT code, and is taken to be the same in VASP."}, "notes": ["Charges from +1 to −1 were calculated, in a supercell of 54 atoms whose images lie 10.4 Å apart. There, at one mean-value k-point, away from Γ, VASP relaxed nine defect structures with PBEsol, and then, with r²SCAN, the best at each charge that the defect held. A relaxation stops, often at its first step in the second functional, once it is predicted to gain under 4 meV more in the first or 8 meV in the second, and that gain is counted. One that runs out of steps may have up to 50 meV left. The size correction (after Kumagai and Oba) uses a static permittivity of 15.6 to 17.4 by axis, from our DFT code's perturbation theory with r²SCAN. That functional gives this crystal a direct gap of only 0.42 eV, so the permittivity is a rough one, from a coarse k-mesh that avoids the points of high symmetry.", "Only the nearest neighbours are listed, so longer bonds may be left out."], "caution": "Some of these results are doubtful; see the notes after them.", "values": {"host_band_gap_eV": 0.81, "stable_charges": [0, -1], "transition_levels": [{"charges": "0/-1", "above_valence_band_eV": null, "below_conduction_band_eV": null}]}, "structure": {"origin_choice": 2, "cell": {"a": 8.295, "c": 6.191}, "sites": [["Ca", "8g", 0.25, 0.0184, 0.5696], ["Ge", "2a", 0.75, 0.25, 0.75], ["P", "8g", 0.25, 0.517, 0.0369]], "relaxed_in": "r²SCAN", "starting_structure": "a calculated one from the Alexandria database"}, "ground_state": {"method": "r²SCAN", "program": "our DFT code", "energy_above_hull_meV_per_atom": 26, "magnetic_order": "none"}, "notes_on_the_results": {"notes": ["VASP then ran HSE06 on three of the defect's structures and on the perfect cell, with the atoms held. Those are the states that were stable in r²SCAN or might become so, and the hybrid hasn't tested any other charge. The valence-band top is the perfect cell's highest level, moved by HSE06's own step from its k-point to the true top, and the gap of 0.8 eV is HSE06's by our DFT code. The step from the perfect cell's highest filled level to the valence-band top is 0.15 eV, by two HSE06 runs in our DFT code on r²SCAN's structures: the perfect supercell at its one k-point, and the crystal's own cell on a k-mesh. Having only one k-point shifts that level, usually downwards through the exact exchange, and counting the step from it cancels that error.", "A carrier is widely spread in the hybrid. In so small a cell its exchange with itself and the size correction then make its level too deep, so that isn't settled. In our tests such acceptors came out 0.15 to 0.35 eV deeper than measured.", "As the Fermi level rises through the gap, the defect's charge goes from 0 to −1. (0/−1) isn't settled, and came out 0.11 eV above the valence-band top and 0.69 eV below the conduction-band bottom. No positive state was found to be stable in the gap (though the crossing (+1/0) lies only 0.12 eV inside the valence band).", "Counting from the valence-band top, the study from r²SCAN's energies, in the same gap, has (0/−1) not settled.", "At a charge of −1, it has 4 P at 2.36 Å, where Ge had 4 P at 2.34 Å. At a charge of 0, with one unpaired electron, it has 4 P at 2.35 Å, where Ge had 4 P at 2.34 Å.", "At a charge of 0 a carrier has a wide orbital, which in so small a cell gains up to 0.10 eV too much by exchange with itself, so it may be bound that much less.", "Not every starting structure settled in the search for a distortion that traps a hole at a charge of −1, so a lower state at a charge of 0 may have been missed.", "The remaining notes are on the crystal's structure and ground state.", "The crystal lies 26 meV per atom above another structure of this formula, one built by analogy with a form of Ca₄SiP₄, in space group P-43n.", "In r²SCAN, a gap as narrow as this crystal's is often half the real one, or less."]}, "run_times": {"this_property": ["Our DFT code, r²SCAN single point (18 atoms, 24 k-points): 12 s on 4 vCPUs (AMD EPYC).", "Our DFT code, HSE06 single point with band energies (18 atoms, 54 k-points, bands at 2 k-points): 2.9 min on 16 vCPUs (AMD EPYC).", "Our DFT code, r²SCAN single point with band energies (18 atoms, 54 k-points, bands at 4 k-points): 13 s on 4 vCPUs (AMD EPYC).", "Our DFT code, r²SCAN DFPT permittivity and Born charges with their ground state (18 atoms, 36 k-points): 2.4 min on 16 vCPUs (AMD EPYC).", "Our DFT code, r²SCAN DFPT Γ-point phonons with their ground state (18 atoms, 36 k-points): 11 min on 16 vCPUs (AMD EPYC).", "pydefect, finite-size charge corrections, 10 runs: 2 s each on 4 vCPUs, summing to 20 s.", "Our DFT code, HSE06 single point of the perfect supercell for the step to the valence-band top (54 atoms, 1 k-point): 9 s on 16 vCPUs (Intel Xeon).", "Our DFT code, HSE06 single point with band edges for the step to the valence-band top (18 atoms, 36 k-points): 25 s on 16 vCPUs (Intel Xeon).", "Its runs, timed or not, include those on the perfect crystal, and the semilocal search for the defect's structures."]}}